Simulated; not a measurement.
{"formula": "MgGe2O5", "space_group": "P-1", "property": "point defect", "of": {"defect": "O vacancy", "site": ["O", "2i", 0.1215, 0.9542, 0.2504]}, "method": {"name": "r²SCAN supercell at one k-point, searched from several starting structures in PBEsol, corrected for its size, and set against HSE06's band edges", "program": "VASP 6.6.1, with our DFT code for the band edges and the permittivity, and pydefect 0.10.1 for the correction", "known_error": "Seven anion vacancies' levels were 0.6 eV from measured ones on average; formation energies were 0.5 eV off for Schottky and Frenkel pairs, nearly all in halides, and a like calculation of neutral oxygen vacancies was 0.8 eV off."}, "notes": ["The remaining notes are on the crystal's structure and ground state.", "The gap in r²SCAN is typically 20 to 30% too narrow, by our tests."], "caution": "Some of these results are doubtful; see the notes after them.", "structure": {"cell": {"a": 5.081, "b": 5.491, "c": 6.727, "alpha": 105.87, "beta": 97.64, "gamma": 111.55}, "sites": [["Mg", "2i", 0.3628, 0.7321, 0.2604], ["Ge", "1a", 0, 0, 0], ["Ge", "1b", 0, 0, 0.5], ["Ge", "2i", 0.3083, 0.678, 0.7593], ["O", "2i", 0.0087, 0.356, 0.1507], ["O", "2i", 0.1215, 0.9542, 0.2504], ["O", "2i", 0.2847, 0.8559, 0.5776], ["O", "2i", 0.3122, 0.359, 0.6218], ["O", "2i", 0.408, 0.1965, 0.0045]], "relaxed_in": "r²SCAN", "starting_structure": "a guess, made by putting other elements into another crystal's structure, and relaxing or resizing it with learned potentials"}, "values": {"host_band_gap_eV": 4.66, "stable_charges": [2, 0, -1], "further_charges_may_be_stable": true, "transition_levels": [{"charges": "+2/0", "above_valence_band_eV": 2.94, "below_conduction_band_eV": 1.72}, {"charges": "0/-1", "above_valence_band_eV": 4.55, "below_conduction_band_eV": 0.11}], "formation_energy_with_fermi_level_at_valence_band_top_eV": {"+2": -3.76, "+1": -0.73, "0": 2.12, "-1": 6.68, "-2": 11.43}, "formation_energy_with_fermi_level_in_mid_gap_eV": 0.9, "growth_for_these_energies": {"favours_the_defect": "most", "chemical_potentials_from_elements_at_0_K_eV": {"O": -2.73}, "in_equilibrium_with": ["the phases into which the crystal would decompose, in its place", "elemental Ge", "solid GeO₂ from the Materials Project"]}, "opposite_growth": {"chemical_potentials_from_elements_at_0_K_eV": {"O": -1.1}, "in_equilibrium_with": ["the phases into which the crystal would decompose, in its place", "O₂ gas at 1000 K and 1 bar"], "adds_to_formation_energy_eV": 1.63}, "unpaired_electrons": {"+2": 0, "0": 0, "-1": 1}, "capture_of_a_carrier": {"charge_before": 0, "captures": "hole", "zero_phonon_line_eV": 2.86, "relaxation_energy_eV": 1.42, "mean_phonon_energy_meV": 53, "huang_rhys_factor": 27.1, "classical_barrier_to_nonradiative_capture_eV": 0.36, "emission_peak_if_radiative_eV": 1.44, "emission_width_at_300_K_eV": 0.73}}, "ground_state": {"method": "r²SCAN", "program": "our DFT code", "energy_above_hull_meV_per_atom": 33, "magnetic_order": "none"}, "notes_on_the_results": {"notes": ["Charges from +2 to −2 were calculated, in a supercell of 80 atoms whose images lie 9.6 Å apart. There, at one mean-value k-point, away from Γ, VASP relaxed 15 defect structures with PBEsol, and then, with r²SCAN, the best at each charge that the defect held. A relaxation stops, often at its first step in the second functional, once it is predicted to gain under 4 meV more in the first or 8 meV in the second, and that gain is counted. One that runs out of steps may have up to 50 meV left. The size correction (after Kumagai and Oba) uses a static permittivity of 10.5 to 12.9 by axis. Of three sites it is on the one that is lowest at a charge of +2, by 0.25 and 0.36 eV in PBEsol. Its other charges were started only there, and on another site its levels may differ. Of the five sites that O has, only three were calculated.", "Aligned by the mean electrostatic potential, HSE06's valence-band top lies 0.89 eV below r²SCAN's, and its conduction-band bottom 0.30 eV above r²SCAN's, whose gap is 3.48 eV with the supercell's settings. Unless it is said below, a deep level stays put while those edges move, so its depth changes by that edge's shift.", "The level (+2/0) takes more than one electron at once, but there the charge +1 lies 0.08 eV higher, so near that a negative U isn't shown.", "At a charge of +2, its 2 nearest Ge (at first 1.84 Å away) move about 0.25 Å outwards, and its nearest Mg (at first 2.03 Å away) moves about 0.2 Å outwards. At a charge of 0, its 2 nearest Ge (at first 1.84 Å away) move about 0.15 Å inwards, and its nearest Mg (at first 2.03 Å away) moves about 0.1 Å outwards. At a charge of −1, with one unpaired electron and 47% of the atoms' spin on two Ge, its 2 nearest Ge (at first 1.84 Å away) move about 0.15 Å inwards, and its nearest Mg (at first 2.03 Å away) moves about 0.05 Å outwards.", "These energies put the crystal 33 meV per atom above its competing phases of other formulas, so it is taken as level with them, which narrows the chemical potentials' range or fixes them.", "At a charge of 0 the defect can capture a hole from the valence-band top, which frees 2.86 eV. The atoms then move, by 3.7 amu^½ Å in mass-weighted distance, and give 1.42 eV to phonons, so the emission peaks at 1.44 eV. Of that relaxation, 0.38 eV is the correction for the cell's size, mostly for the ions' polarisation beyond it. The motion and its forces are only those within the cell. By the forces that set off that motion, the phonons' mean energy is 53 meV, and so the Huang–Rhys factor is 27. That makes the band 0.64 eV wide at half its height in the cold, and 0.73 eV at 300 K. The two states' parabolas cross 0.36 eV up, which is the classical barrier to capture without light. Any error in HSE06's gap passes into these energies. This capture is at the level (+1/0), 2.86 eV above the valence-band top and 1.80 eV below the conduction-band bottom. That isn't among the levels above, since the state at a charge of +1 misses being stable by 0.08 eV where it comes nearest. In that state, with one unpaired electron and 51% of the atoms' spin on two Ge and two O, its 2 nearest Ge (at first 1.84 Å away) move about 0.05 Å outwards, and its nearest Mg (at first 2.03 Å away) moves about 0.1 Å outwards. Stiff modes rule the phonons' mean energy, so the Huang–Rhys factor is a lower bound. The hole is taken from its band's edge, though by this method it first traps itself in this crystal, by 0.91 eV, which would lower the zero-phonon line by as much. In our tests in GaN, this method's emission peaks were 0.15 to 0.9 eV too low.", "O₂ is taken as no richer than at 1000 K and 1 bar, and all else is at 0 K. With the Fermi level less than 1.88 eV above the valence-band top its energy is below zero, so it would form until it had pushed the Fermi level back.", "At a charge of −2, where it isn't stable, the last carriers may be the band's own, which only so small a cell holds near the defect. The level (0/−1) lies inside r²SCAN's own conduction band, and would leave the gap if it moved with that edge to HSE06's. The level (0/−1) lies so near the conduction-band bottom that the charge −1 may not be stable. HSE06 often makes so wide a gap too narrow, by a few tenths of an eV or, in the widest, by over 2 eV, so levels may lie further from one edge or both than is given, and one just inside the true gap may be missed. The edges' error also passes into the formation energies of charged states, and of those with a shallow or localised carrier.", "The remaining notes are on the crystal's structure and ground state.", "Learned potentials relaxed some other structures of this formula and put them higher, and DFT didn't calculate them, so one may still be lower."]}, "run_times": {"this_property": ["Our DFT code, r²SCAN single point (16 atoms, 60 k-points): 7 s on 4 vCPUs (AMD EPYC).", "Our DFT code, HSE06 single point with band energies (16 atoms, 48 k-points, bands at 1 k-point): 63 s on 16 vCPUs (AMD EPYC).", "Our DFT code, r²SCAN single point with band energies (16 atoms, 120 k-points, bands at 4 k-points): 7 s on 16 vCPUs (AMD EPYC).", "Our DFT code, r²SCAN DFPT Γ-point phonons, permittivity and Born charges with their ground state (16 atoms, 60 k-points, further k-points of its own for the field's response): 37 s on 16 vCPUs (AMD EPYC).", "pydefect, finite-size charge corrections, 18 runs: 2 to 3 s each on 4 vCPUs, summing to 45 s.", "Its runs, timed or not, include those on the perfect crystal, and any on an element, but not those behind its hull of competing phases."]}}